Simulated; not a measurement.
{"series": "A free film of cubic (Fm-3m) ZrO2 with (110) faces, at its crystal's own lattice, bare", "what_changes": "the thickness", "about": "These values are gathered from the members' own records, and the series may have further members that aren't given here. A pair of members is compared in the methods that have both. The methods disagree on it if two put it in opposite orders, each by more than any stated margin, and it's otherwise too close to tell if one is within that margin. Signs are counted likewise. A percentage is null where the mean size is within the margin. Agreement between methods doesn't show that they're right.", "quantities": [{"quantity": "the mean surface energy of its two faces, in J/m²", "methods_and_checks": ["Single points, in VASP unless another code is named, on r²SCAN+rVV10 structures that the learned potential PET-MAD searched, at 0 K with static nuclei. One-shot HSE06 is HSE06's energy and levels on r²SCAN+rVV10's orbitals, without self-consistency. r²SCAN+rVV10's bare surface energies, as means over Wulff shapes, against 17 measured on oxides, nearly all by calorimetry on powders: 28% off on average (our mark is 25%), and 7 are too large in size; the changes between them are 79% off (mark 50%), and 37 of 49 go the right way. This missed our marks. The measurements disagree too: monoclinic ZrO2 has 3.45 J/m² by its heat of solution (Radha et al., 2009), and 1.93 by that of adsorbing water (Drazin and Castro, 2015). r²SCAN+rVV10's shifts of the outer atoms, against 18 from diffraction on TiO2, Al2O3, MgO and ZnO: 64% off on average (our mark is 40%), and 12 are too large in size; 16 of 18 have the right sign. This missed our marks. A search with twice the effort, from another seed, found a lower form, by over 0.02 J/m², in 0 of 40 bare films that keep their phase. The largest gain was 0.00 J/m², or 0% of their mean surface energy. The records give the forms so found, but a film with no such start may have missed as much."], "members": [{"member": "3 layers", "note": "It keeps its phase only while its symmetry is held.", "r²SCAN+rVV10": 2.05, "r²SCAN": 1.828, "PBEsol": 1.74, "LDA": 1.97, "one-shot HSE06": 1.75, "HSE06": 1.749}, {"member": "5 layers", "note": "It keeps its phase only while its symmetry is held.", "r²SCAN+rVV10": 1.845, "r²SCAN": 1.607, "PBEsol": 1.517, "LDA": 1.748, "one-shot HSE06": 1.523, "HSE06": 1.523}, {"member": "7 layers", "note": "It keeps its phase only while its symmetry is held.", "r²SCAN+rVV10": 1.785, "r²SCAN": 1.541, "PBEsol": 1.45, "LDA": 1.685, "one-shot HSE06": 1.455, "HSE06": 1.456}, {"member": "8 layers", "note": "It has left its phase, as it was cut."}, {"member": "12 layers", "note": "It keeps its phase only while its symmetry is held.", "r²SCAN+rVV10": 1.756, "r²SCAN": 1.508, "PBEsol": 1.415, "LDA": 1.652, "one-shot HSE06": 1.42}], "agreement": {"margin": 0.02, "all methods": {"on_each_member's_sign": {"agree": 4, "disagree": 0}, "on_each_pair's_order": {"agree": 6, "disagree": 0}}, "r²SCAN against r²SCAN+rVV10": {"on_each_member's_sign": {"agree": 4, "disagree": 0}, "on_each_pair's_order": {"agree": 6, "disagree": 0}, "mean_difference": -0.238, "mean_absolute_difference_as_percent_of_the_mean_size": 12.8, "mean_absolute_difference_in_changes_between_members_as_percent_of_their_mean_size": 8.9}, "PBEsol against r²SCAN+rVV10": {"on_each_member's_sign": {"agree": 4, "disagree": 0}, "on_each_pair's_order": {"agree": 6, "disagree": 0}, "mean_difference": -0.328, "mean_absolute_difference_as_percent_of_the_mean_size": 17.7, "mean_absolute_difference_in_changes_between_members_as_percent_of_their_mean_size": 10.6}, "LDA against r²SCAN+rVV10": {"on_each_member's_sign": {"agree": 4, "disagree": 0}, "on_each_pair's_order": {"agree": 6, "disagree": 0}, "mean_difference": -0.0952, "mean_absolute_difference_as_percent_of_the_mean_size": 5.1, "mean_absolute_difference_in_changes_between_members_as_percent_of_their_mean_size": 8.0}, "one-shot HSE06 against r²SCAN+rVV10": {"on_each_member's_sign": {"agree": 4, "disagree": 0}, "on_each_pair's_order": {"agree": 6, "disagree": 0}, "mean_difference": -0.322, "mean_absolute_difference_as_percent_of_the_mean_size": 17.3, "mean_absolute_difference_in_changes_between_members_as_percent_of_their_mean_size": 12.3}, "HSE06 against r²SCAN+rVV10": {"on_each_member's_sign": {"agree": 3, "disagree": 0}, "on_each_pair's_order": {"agree": 3, "disagree": 0}, "mean_difference": -0.317, "mean_absolute_difference_as_percent_of_the_mean_size": 16.8, "mean_absolute_difference_in_changes_between_members_as_percent_of_their_mean_size": 10.6}}}, {"quantity": "the film's energy over the compound's usual crystal, in meV per cation", "methods_and_checks": ["Single points, in VASP unless another code is named, on r²SCAN+rVV10 structures that the learned potential PET-MAD searched, at 0 K with static nuclei. One-shot HSE06 is HSE06's energy and levels on r²SCAN+rVV10's orbitals, without self-consistency. r²SCAN+rVV10's bare surface energies, as means over Wulff shapes, against 17 measured on oxides, nearly all by calorimetry on powders: 28% off on average (our mark is 25%), and 7 are too large in size; the changes between them are 79% off (mark 50%), and 37 of 49 go the right way. This missed our marks. The measurements disagree too: monoclinic ZrO2 has 3.45 J/m² by its heat of solution (Radha et al., 2009), and 1.93 by that of adsorbing water (Drazin and Castro, 2015). r²SCAN+rVV10's shifts of the outer atoms, against 18 from diffraction on TiO2, Al2O3, MgO and ZnO: 64% off on average (our mark is 40%), and 12 are too large in size; 16 of 18 have the right sign. This missed our marks. A search with twice the effort, from another seed, found a lower form, by over 0.02 J/m², in 0 of 40 bare films that keep their phase. The largest gain was 0.00 J/m², or 0% of their mean surface energy. The records give the forms so found, but a film with no such start may have missed as much."], "members": [{"member": "3 layers", "note": "It keeps its phase only while its symmetry is held.", "r²SCAN+rVV10": 1694.6, "r²SCAN": 1555.2, "PBEsol": 1464.3, "LDA": 1590.8, "one-shot HSE06": 1502.7, "HSE06": 1498.0}, {"member": "5 layers", "note": "It keeps its phase only while its symmetry is held.", "r²SCAN+rVV10": 978.7, "r²SCAN": 899.7, "PBEsol": 834.2, "LDA": 891.1, "one-shot HSE06": 868.0, "HSE06": 863.8}, {"member": "7 layers", "note": "It keeps its phase only while its symmetry is held.", "r²SCAN+rVV10": 718.9, "r²SCAN": 669.0, "PBEsol": 615.0, "LDA": 643.0, "one-shot HSE06": 647.9, "HSE06": 643.7}, {"member": "8 layers", "note": "It has left its phase, as it was cut.", "r²SCAN+rVV10": 578.7, "r²SCAN": 530.0, "PBEsol": 483.6, "LDA": 514.3, "one-shot HSE06": 508.0, "HSE06": 505.8}, {"member": "12 layers", "note": "It keeps its phase only while its symmetry is held.", "r²SCAN+rVV10": 471.4, "r²SCAN": 453.8, "PBEsol": 411.8, "LDA": 408.5, "one-shot HSE06": 444.0}], "agreement": {"margin": 3.0, "all methods": {"on_each_member's_sign": {"agree": 5, "disagree": 0}, "on_each_pair's_order": {"agree": 10, "disagree": 0}}, "r²SCAN against r²SCAN+rVV10": {"on_each_member's_sign": {"agree": 5, "disagree": 0}, "on_each_pair's_order": {"agree": 10, "disagree": 0}, "mean_difference": -66.9, "mean_absolute_difference_as_percent_of_the_mean_size": 7.5, "mean_absolute_difference_in_changes_between_members_as_percent_of_their_mean_size": 9.6}, "PBEsol against r²SCAN+rVV10": {"on_each_member's_sign": {"agree": 5, "disagree": 0}, "on_each_pair's_order": {"agree": 10, "disagree": 0}, "mean_difference": -127.0, "mean_absolute_difference_as_percent_of_the_mean_size": 14.3, "mean_absolute_difference_in_changes_between_members_as_percent_of_their_mean_size": 13.7}, "LDA against r²SCAN+rVV10": {"on_each_member's_sign": {"agree": 5, "disagree": 0}, "on_each_pair's_order": {"agree": 10, "disagree": 0}, "mean_difference": -78.9, "mean_absolute_difference_as_percent_of_the_mean_size": 8.9, "mean_absolute_difference_in_changes_between_members_as_percent_of_their_mean_size": 3.7}, "one-shot HSE06 against r²SCAN+rVV10": {"on_each_member's_sign": {"agree": 5, "disagree": 0}, "on_each_pair's_order": {"agree": 10, "disagree": 0}, "mean_difference": -94.3, "mean_absolute_difference_as_percent_of_the_mean_size": 10.6, "mean_absolute_difference_in_changes_between_members_as_percent_of_their_mean_size": 13.0}, "HSE06 against r²SCAN+rVV10": {"on_each_member's_sign": {"agree": 4, "disagree": 0}, "on_each_pair's_order": {"agree": 6, "disagree": 0}, "mean_difference": -115.0, "mean_absolute_difference_as_percent_of_the_mean_size": 11.6, "mean_absolute_difference_in_changes_between_members_as_percent_of_their_mean_size": 11.4}}}, {"quantity": "the film's gap, in eV", "methods_and_checks": ["Single points, in VASP unless another code is named, on r²SCAN+rVV10 structures that the learned potential PET-MAD searched, at 0 K with static nuclei. One-shot HSE06 is HSE06's energy and levels on r²SCAN+rVV10's orbitals, without self-consistency. The crystals' ionisation energies in HSE06, one-shot or self-consistent, against 9 from photoemission on oxides and GaN: 7% off on average (our mark is 10%), and 3 are too large in size; the changes between them are 71% off (mark 50%), and 24 of 27 go the right way. This missed our marks. A search with twice the effort, from another seed, found a lower form, by over 0.02 J/m², in 0 of 40 bare films that keep their phase. The largest gain was 0.00 J/m², or 0% of their mean surface energy. The records give the forms so found, but a film with no such start may have missed as much. One-shot gaps are wider than self-consistent ones by 10% in TiO2, 32% in CeO2, and within 5% of them in our other compounds that had both."], "members": [{"member": "3 layers", "note": "It keeps its phase only while its symmetry is held.", "r²SCAN+rVV10": 2.6, "one-shot HSE06": 3.75, "HSE06": 3.59}, {"member": "5 layers", "note": "It keeps its phase only while its symmetry is held.", "r²SCAN+rVV10": 3.23, "one-shot HSE06": 4.4, "HSE06": 4.22}, {"member": "7 layers", "note": "It keeps its phase only while its symmetry is held.", "r²SCAN+rVV10": 3.37, "one-shot HSE06": 4.57, "HSE06": 4.44}, {"member": "8 layers", "note": "It has left its phase, as it was cut.", "r²SCAN+rVV10": 3.7, "one-shot HSE06": 4.87, "HSE06": 4.76}, {"member": "12 layers", "note": "It keeps its phase only while its symmetry is held.", "r²SCAN+rVV10": 3.44, "one-shot HSE06": 4.62}], "agreement": {"margin": 0.05, "all methods": {"on_each_member's_sign": {"agree": 5, "disagree": 0}, "on_each_pair's_order": {"agree": 9, "disagree": 0, "too_close_to_tell": 1}}, "one-shot HSE06 against r²SCAN+rVV10": {"on_each_member's_sign": {"agree": 5, "disagree": 0}, "on_each_pair's_order": {"agree": 9, "disagree": 0, "too_close_to_tell": 1}, "mean_difference": 1.17, "mean_absolute_difference_as_percent_of_the_mean_size": 35.9, "mean_absolute_difference_in_changes_between_members_as_percent_of_their_mean_size": 4.6}, "HSE06 against r²SCAN+rVV10": {"on_each_member's_sign": {"agree": 4, "disagree": 0}, "on_each_pair's_order": {"agree": 6, "disagree": 0}, "mean_difference": 1.03, "mean_absolute_difference_as_percent_of_the_mean_size": 31.9, "mean_absolute_difference_in_changes_between_members_as_percent_of_their_mean_size": 9.0}}}, {"quantity": "the crystal's ionisation energy through the film's faces, as their mean, in eV", "methods_and_checks": ["Single points, in VASP unless another code is named, on r²SCAN+rVV10 structures that the learned potential PET-MAD searched, at 0 K with static nuclei. One-shot HSE06 is HSE06's energy and levels on r²SCAN+rVV10's orbitals, without self-consistency. The crystals' ionisation energies in HSE06, one-shot or self-consistent, against 9 from photoemission on oxides and GaN: 7% off on average (our mark is 10%), and 3 are too large in size; the changes between them are 71% off (mark 50%), and 24 of 27 go the right way. This missed our marks. A search with twice the effort, from another seed, found a lower form, by over 0.02 J/m², in 0 of 40 bare films that keep their phase. The largest gain was 0.00 J/m², or 0% of their mean surface energy. The records give the forms so found, but a film with no such start may have missed as much. One-shot gaps are wider than self-consistent ones by 10% in TiO2, 32% in CeO2, and within 5% of them in our other compounds that had both."], "members": [{"member": "3 layers", "note": "It keeps its phase only while its symmetry is held.", "r²SCAN+rVV10": 5.6, "one-shot HSE06": 6.31, "HSE06": 6.25}, {"member": "5 layers", "note": "It keeps its phase only while its symmetry is held.", "r²SCAN+rVV10": 5.62, "one-shot HSE06": 6.32, "HSE06": 6.25}, {"member": "7 layers", "note": "It keeps its phase only while its symmetry is held.", "r²SCAN+rVV10": 5.61, "one-shot HSE06": 6.31, "HSE06": 6.24}, {"member": "8 layers", "note": "It has left its phase, as it was cut."}, {"member": "12 layers", "note": "It keeps its phase only while its symmetry is held.", "r²SCAN+rVV10": 5.62, "one-shot HSE06": 6.31}], "agreement": {"margin": 0.05, "all methods": {"on_each_member's_sign": {"agree": 4, "disagree": 0}, "on_each_pair's_order": {"agree": 0, "disagree": 0, "too_close_to_tell": 6}}, "one-shot HSE06 against r²SCAN+rVV10": {"on_each_member's_sign": {"agree": 4, "disagree": 0}, "on_each_pair's_order": {"agree": 0, "disagree": 0, "too_close_to_tell": 6}, "mean_difference": 0.7, "mean_absolute_difference_as_percent_of_the_mean_size": 12.5, "mean_absolute_difference_in_changes_between_members_as_percent_of_their_mean_size": null}, "HSE06 against r²SCAN+rVV10": {"on_each_member's_sign": {"agree": 3, "disagree": 0}, "on_each_pair's_order": {"agree": 0, "disagree": 0, "too_close_to_tell": 3}, "mean_difference": 0.637, "mean_absolute_difference_as_percent_of_the_mean_size": 11.3, "mean_absolute_difference_in_changes_between_members_as_percent_of_their_mean_size": null}}}, {"quantity": "the mean surface stress, in N/m", "methods_and_checks": ["Single points, in VASP unless another code is named, on r²SCAN+rVV10 structures that the learned potential PET-MAD searched, at 0 K with static nuclei. One-shot HSE06 is HSE06's energy and levels on r²SCAN+rVV10's orbitals, without self-consistency. It hasn't been checked against measurements. A search with twice the effort, from another seed, found a lower form, by over 0.02 J/m², in 0 of 40 bare films that keep their phase. The largest gain was 0.00 J/m², or 0% of their mean surface energy. The records give the forms so found, but a film with no such start may have missed as much."], "members": [{"member": "3 layers", "note": "It keeps its phase only while its symmetry is held.", "r²SCAN+rVV10": 2.68}, {"member": "5 layers", "note": "It keeps its phase only while its symmetry is held.", "r²SCAN+rVV10": 2.07}, {"member": "7 layers", "note": "It keeps its phase only while its symmetry is held.", "r²SCAN+rVV10": 1.85}, {"member": "8 layers", "note": "It has left its phase, as it was cut."}, {"member": "12 layers", "note": "It keeps its phase only while its symmetry is held.", "r²SCAN+rVV10": 1.65}]}]}